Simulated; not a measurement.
{"formula": "Bi14Mo5O36", "space_group": "C2", "property": "Seebeck coefficient against doping and temperature", "of": {"carriers": "holes"}, "method": {"name": "Boltzmann equation at a constant relaxation time, on r²SCAN's bands with spin–orbit coupling", "program": "The DFT code and BoltzTraP2 26.3.1", "known_error": "In our only tests with gaps over 1 eV in r²SCAN, on three oxides and TiCoSb, whose gaps reach 2.2 eV, it fell short of all 14 measured coefficients, typically by a third. Our checks add no k-points between the lines that a note describes, so a value can occasionally be off by several times what they show, above all where many bands cross near an edge, as in a supercell."}, "notes": ["Each mass is that of one parabolic band with as many holes and the same conductivity or Seebeck coefficient.", "The values without an axis are for grains of all orientations side by side. In so low a symmetry the axes are the conductivity's principal ones, which are found anew at each doping and temperature.", "While one sign of carrier conducts, the coefficient depends on how the relaxation time changes with energy, and not on its length. The second set of values has scattering in proportion to the density of states, which in doped crystals missed measurements by more, nearly always falling short, and sometimes had the wrong sign.", "Doping only moves the Fermi level in the static crystal's bands, which is crude at 10²¹ per cm³. Phonon drag and polarons are left out, and whether the crystal can be so doped or so heated isn't calculated."], "caution": "Some of these results are doubtful; see the notes after them.", "structure": {"cell": {"a": 34.482, "b": 5.665, "c": 8.664, "beta": 99.48}, "sites": [["Bi", "4c", 0.0263, 0, 0.327], ["Bi", "4c", 0.0518, 0.5, 0.6067], ["Bi", "4c", 0.1049, 0.4772, 0.2676], ["Bi", "4c", 0.1301, 0.9735, 0.557], ["Bi", "4c", 0.1805, 0.0077, 0.2252], ["Bi", "4c", 0.2101, 0.5616, 0.5322], ["Bi", "4c", 0.2414, 0.0032, 0.8111], ["Mo", "2a", 0, 0.4906, 0], ["Mo", "4c", 0.0813, 0.9862, 0.94], ["Mo", "4c", 0.1611, 0.5157, 0.9007], ["O", "2b", 0, 0.2136, 0.5], ["O", "2b", 0, 0.7106, 0.5], ["O", "4c", 0.0137, 0.3199, 0.8451], ["O", "4c", 0.0393, 0.6707, 0.0896], ["O", "4c", 0.0451, 0.8552, 0.7942], ["O", "4c", 0.0683, 0.1389, 0.1049], ["O", "4c", 0.0733, 0.2666, 0.4287], ["O", "4c", 0.0764, 0.7555, 0.4466], ["O", "4c", 0.1052, 0.1895, 0.8351], ["O", "4c", 0.1181, 0.7768, 0.0165], ["O", "4c", 0.1282, 0.6139, 0.7291], ["O", "4c", 0.1497, 0.2128, 0.3777], ["O", "4c", 0.1525, 0.7272, 0.3924], ["O", "4c", 0.1559, 0.3711, 0.0839], ["O", "4c", 0.1918, 0.3157, 0.819], ["O", "4c", 0.195, 0.7467, 0.9577], ["O", "4c", 0.198, 0.9095, 0.6251], ["O", "4c", 0.2317, 0.7313, 0.3422], ["O", "4c", 0.2329, 0.2142, 0.3064]], "relaxed_in": "r²SCAN", "starting_structure": "a calculated one from the Materials Project"}, "values": {"net_doping_per_cm3": [1e+18, 1e+19, 1e+20, 1e+21], "seebeck_coefficient_microvolt_per_K": {"300 K": [749, 550, 352, 153], "600 K": [800, 601, 403, 204], "900 K": [835, 636, 438, 240]}, "seebeck_coefficient_with_scattering_by_density_of_states_microvolt_per_K": {"300 K": [750, 552, 354, 160], "600 K": [817, 619, 420, 225], "900 K": [861, 663, 465, 269]}, "seebeck_coefficient_by_axis_microvolt_per_K": {"best conducting": {"300 K": [720, 521, 322, 161], "600 K": [784, 585, 386, 180], "900 K": [856, 657, 459, 267]}, "second": {"300 K": [765, 567, 368, 122], "600 K": [796, 598, 400, 208], "900 K": [800, 601, 402, 199]}, "third": {"300 K": [null, null, null, null], "600 K": [null, null, null, null], "900 K": [null, null, null, null]}}, "conductivity_over_relaxation_time_1e18_per_ohm_m_s": {"300 K": [0.0015, 0.015, 0.14, 1.3], "600 K": [0.001, 0.01, 0.1, 0.97], "900 K": [0.00089, 0.0089, 0.088, 0.84]}, "conductivity_over_relaxation_time_by_axis_1e18_per_ohm_m_s": {"best conducting": {"300 K": [0.0019, 0.019, 0.19, 1.7], "600 K": [0.0013, 0.013, 0.13, 1.2], "900 K": [0.0011, 0.011, 0.11, 1.0]}, "second": {"300 K": [0.0018, 0.018, 0.18, 1.5], "600 K": [0.0012, 0.012, 0.12, 1.1], "900 K": [0.00097, 0.0096, 0.096, 0.88]}, "third": {"300 K": [null, null, null, null], "600 K": [null, null, null, null], "900 K": [null, null, null, null]}}, "fermi_level_below_the_valence_band_top_eV": {"300 K": [-0.18, -0.12, -0.06, 0.01], "600 K": [-0.4, -0.28, -0.16, -0.03], "900 K": [-0.63, -0.45, -0.27, -0.08]}, "conductivity_mass_in_electron_masses": {"300 K": [19, 19, 20, 22], "600 K": [27, 27, 27, 29], "900 K": [32, 32, 32, 33]}, "seebeck_mass_in_electron_masses": {"300 K": [7.2, 7.2, 7.1, 6.3], "600 K": [5.4, 5.4, 5.3, 5.0], "900 K": [4.7, 4.7, 4.7, 4.5]}, "highest_power_factor_over_relaxation_time_1e10_W_per_m_K2_s": {"300 K": 3.1, "600 K": 4.0, "900 K": 4.9}, "doping_at_that_power_factor_per_cm3": {"300 K": 7e+20, "600 K": 1e+21, "900 K": 1e+21}, "seebeck_coefficient_at_that_power_factor_microvolt_per_K": {"300 K": 190, "600 K": 204, "900 K": 240}, "gap_of_these_bands_eV": 2.75}, "ground_state": {"method": "r²SCAN", "program": "dft", "energy_above_hull_meV_per_atom": 1, "magnetic_order": "none"}, "notes_on_the_results": {"notes": ["The holes are so heavy that they may hop rather than move in bands, which the calculation assumes.", "The bands have a gap of 2.75 eV, against a gap of 2.85 eV without spin–orbit coupling.", "The sums count the calculated bands' states within 1.2 eV of the band edges, with BoltzTraP2's limit on the Fermi function's argument (fd._FD_XMAX) set to 60. For the second set, our script finds the mean squared velocity at each energy in bins of 0.005 meV, on up to eight randomly shifted k-meshes.", "BoltzTraP2 interpolated the bands from 236 k-points that symmetry leaves distinct, and misses further points near the edges by about 3 meV. The crystal's lattice planes lie up to 17.0 Å apart, so each k-point near a band edge was put on a line of 16 across the zone, at right angles to those planes. As a check, the sums were repeated with lines of half as many, and with a Fourier series that is smoother from one line to the next, each time with other random shifts. That changes the given tables of Seebeck coefficients and conductivities by 5% or less, with a coefficient's size taken as at least 86 μV/K and at most 500. Any that it changes by over 5%, or doesn't give, is null, as is an axis's coefficient wherever its conductivity is. So is any mass or power factor that rests on one, or itself changes by over 10%, or whose best doping isn't settled.", "The highest power factor is sought among the dopings of 10¹⁷ to 10²¹ per cm³ that give the coefficient the carriers' own sign, and leave the Fermi level within 0.5 eV of the gap. At 600 and 900 K it is still rising at one of those limits.", "The remaining notes are on the crystal's structure and ground state.", "Without spin–orbit coupling, a wide gap in r²SCAN of an oxide of Bi is typically within about 10% of the measured edge of absorption."]}, "run_times": {"this_property": ["r²SCAN+SOC single point with band energies, 2 runs (55 atoms, 15 k-points): 2.5 min (bands at 20 k-points) and 5.2 min (bands at 49 k-points) on 16 vCPUs (AMD EPYC).", "r²SCAN+SOC single point with band energies, 3 runs (55 atoms, 15 k-points): from 8.0 min to 9.0 min (both of those: bands at 70 k-points) on 16 vCPUs (Intel Xeon), summing to 25 min.", "BoltzTraP2, band interpolation and Boltzmann transport, 3 runs (55 atoms, 80 bands): from 42 s (122 irreducible k-points) to 82 s (236 irreducible k-points) on 4 vCPUs (AMD EPYC), summing to 3.2 min.", "Together these used 9.0 vCPU-hours."]}}